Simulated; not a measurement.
{"formula": "CuZn2GaSe4", "space_group": "I-42m", "property": "second-order optical susceptibility", "method": {"name": "r²SCAN perturbation theory to third order, for the electrons at low frequency with the ions held", "program": "The DFT code, with our own scripts for the figures over directions", "known_error": "In our tests on CdTe, ZnGeP₂, GaAs and ZnO, whose gaps in r²SCAN are under 1.5 eV, the largest entries were 1.2, 1.2, 1.35 and 3.2 times those measured with infrared light (ZnO's by Zu et al., arXiv:2304.14532), and a smaller entry was far rougher."}, "notes": ["The response has local fields but no excitons, and keeps r²SCAN's own gap, which is about 1.0 eV on its k-mesh, though a mesh can miss the band edges.", "d is half of χ⁽²⁾, in Voigt's notation with x, y and z along a, b and c. Symmetry, and Kleinman's at low frequency, gives the entries that aren't listed, and all change sign in the inverted crystal.", "A powder's d is Kurtz and Perry's root mean square over orientations, which ignores phase matching. The largest d is a size, without its sign.", "Where copper's 3d shell is filled, it lies too high in r²SCAN, which tends to make the gap far too narrow, so the electrons' response may be several times too large.", "A direction in square brackets is a lattice vector's.", "The remaining notes are on the crystal's structure and ground state.", "r²SCAN puts Cu's and Ag's filled d levels too high, so such a compound's gap is typically 0.6 to 1.1 eV too narrow, and can close."], "structure": {"cell": {"a": 5.64, "c": 11.201}, "sites": [["Cu", "2a", 0, 0, 0], ["Zn", "4d", 0, 0.5, 0.25], ["Ga", "2b", 0, 0, 0.5], ["Se", "8i", 0.2492, 0.2492, 0.1225]], "relaxed_in": "r²SCAN", "starting_structure": "a calculated one from the Materials Project"}, "values": {"powder_d_pm_per_V": 27.0, "largest_d_with_pump_and_harmonic_polarised_alike_pm_per_V": 37.0, "light_polarised_for_that_d": "along [221]", "d_pm_per_V": {"d14": 32.0}, "refractive_indices_for_light_polarised": {"across c": 2.781, "along c": 2.757}, "miller_ratio_pm_per_V": 0.09}, "ground_state": {"method": "r²SCAN", "program": "dft", "energy_above_hull_meV_per_atom": 4, "magnetic_order": "none"}, "notes_on_the_results": {"notes": ["Miller's ratio is the powder's d over the cube of the mean linear susceptibility. The run bounds its own numerical error at 0.55 pm/V in an entry of d."]}, "run_times": {"this_property": ["r²SCAN DFPT Raman tensors and χ⁽²⁾ with their ground state, 2 runs (8 atoms): 10 min (4×4×4 k-mesh, 8×8×8 k-mesh for the field's response in a reduced basis) and 97 min (6×6×6 k-mesh, 1,200-point k-mesh for the field's response in a reduced basis) on 16 vCPUs."]}}